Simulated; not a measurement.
{"formula": "RbCl2F8", "space_group": "C2/m", "property": "relaxed structure and formation energy", "method": {"name": "r²SCAN", "program": "dft", "known_error": "On oxides and halides in our tests, it missed measured formation enthalpies by 0.07 eV per atom and volumes by 1% on average. Its competing phases and elements may have used any of our builds. Put on one zero, their energies agreed within 0.13 meV per atom in nine of ten, but about one magnetic run in fifty ended in another state."}, "notes": ["A learned potential took the relaxation's first steps, and DFT finished it. No distortion of lower symmetry was looked for, except any that an order of spins or orbitals brings, so the crystal may be unstable against one.", "A label such as F1 counts that element's sites, in the structure's order.", "The formation energy is relative to bcc Rb, Cl₂ molecules and F₂ molecules.", "Our list of phases has no other structure of this formula, so none was compared.", "Its gap is called direct or indirect in the zone of the magnetic cell, which is twice as large as the crystal's primitive cell and folds its bands.", "r²SCAN can choose the wrong magnetic order, or give one to a crystal that really has none."], "caution": "Some of these results are doubtful; see the notes after them.", "values": {"formation_energy_eV_per_atom": -1.101, "energy_above_hull_meV_per_atom": 46, "cohesive_energy_eV_per_atom": 2.04, "band_gap_eV": 0.37, "gap_is_direct": true, "least_direct_gap_eV": 0.37, "density_g_per_cm3": 2.94, "volume_Å3_per_atom": 15.83, "magnetic_order": "antiferromagnetic", "kind_of_order_is_decided_in_this_method": true, "net_moment_μB_per_formula_unit": 0.0, "dimensions_of_bonding": 3, "is_polar": false, "nearest_neighbours_Å": {"Cl–F": 1.74, "Rb–F": 3.06}, "neighbours": {"Rb": "14 F at 3.06 to 3.33 Å", "Cl": "4 F (1 at 1.74, 2 at 1.78 and 1 at 1.79 Å)", "F1": "1 Cl at 1.74 Å and 1 Rb at 3.13 Å", "F2": "1 Cl at 1.79 Å and 2 Rb at 3.33 Å", "F3": "1 Cl at 1.78 Å and 2 Rb at 3.06 and 3.29 Å"}, "lowest_mixture_of_other_formulas": [{"formula": "RbClF4", "space_group": "C2/c", "share_of_atoms": 0.545, "formation_energy_eV_per_atom": -1.547, "structure_is_from": "Alexandria"}, {"formula": "ClF5", "space_group": "Cmc2_1", "share_of_atoms": 0.273, "formation_energy_eV_per_atom": -0.665, "structure_is_from": "the Materials Project"}, {"formula": "ClF3", "space_group": "P2_1/c", "share_of_atoms": 0.182, "formation_energy_eV_per_atom": -0.67, "structure_is_from": "the Materials Project"}], "energy_above_that_mixture_meV_per_atom": 46}, "structure": {"cell": {"a": 12.028, "b": 6.176, "c": 4.728, "beta": 97.38}, "sites": [["Rb", "2a", 0, 0, 0], ["Cl", "4i", 0.3511, 0, 0.428], ["F", "4i", 0.262, 0, 0.1085], ["F", "4i", 0.4443, 0, 0.7561], ["F", "8j", 0.1397, 0.2124, 0.5783]], "relaxed_in": "r²SCAN", "before_relaxation": {"source": "a calculated one from the Alexandria database", "space_group": "C2/m", "cell": {"a": 12.217, "b": 6.295, "c": 4.898, "beta": 98.12}, "sites": [["Rb", "2a", 0, 0, 0], ["Cl", "4i", 0.3527, 0, 0.4221], ["F", "4i", 0.2619, 0, 0.1099], ["F", "4i", 0.4436, 0, 0.7495], ["F", "8j", 0.1395, 0.2146, 0.5827]]}}, "notes_on_the_results": {"notes": ["The hull is built from a list of measured and predicted phases of these elements, in the same method. Most of those were relaxed by a learned potential and then loosely by DFT, which in a few left the potential's cell as it was. Unlike the crystal, the competing phases and elements weren't searched for opposed orders of spins that no one atom holds, which could lower some of them.", "The relaxed crystal is itself among the listed phases, one from Alexandria.", "Each spin is spread over several atoms or lies between them. The spin density's absolute value adds up to 1.01 μB per formula unit, and the moments within atomic spheres, without their signs, to 0.71. The state that counts as parallel spins has a net moment of 1.00 μB per formula unit.", "In r²SCAN, a gap as narrow as this crystal's is often half the real one, or less."]}, "run_times": {"relaxation_and_ground_state": ["The learned potential PET-MAD, first guess at the structure, which DFT may not use (11 atoms): 21 s on 4 vCPUs (AMD EPYC).", "r²SCAN single point, 11 runs: from 9 s (11 atoms, 64 k-points, light settings) to 31 s (22 atoms, 32 k-points, spin-polarised, light settings) on 4 vCPUs (Intel Xeon), summing to 3.3 min.", "r²SCAN single point, 6 runs: from 6 s to 19 s (both of those: 22 atoms, 36 k-points, spin-polarised, light settings) on 16 vCPUs (Intel Xeon), summing to 72 s.", "r²SCAN relaxation, 4 runs (11 atoms): from 9 s (120 k-points, 5 steps) to 31 s (216 k-points, spin-polarised, 9 steps) on 16 vCPUs (Intel Xeon), summing to 65 s.", "r²SCAN single point, 26 runs (spin-polarised): from 5 s (11 atoms, 30 k-points, light settings) to 2.5 min (22 atoms, 128 k-points) on 4 vCPUs (Intel Xeon), summing to 19 min.", "r²SCAN single point with band energies (22 atoms, 120 k-points, bands at 128 k-points, spin-polarised): 34 s on 16 vCPUs (Intel Xeon).", "r²SCAN single point with band energies (22 atoms, 120 k-points, bands at 77 k-points, spin-polarised): 4.2 min on 4 vCPUs (Intel Xeon).", "Together these used 2.5 vCPU-hours."]}}